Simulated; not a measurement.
{"material": "AlN with Zn on 8.33% of the cation sites and Ti on 8.33% of the cation sites, as a (0001) film at -2% biaxial strain", "series": ["AlN with 4 X on cation sites and 4 Ti on cation sites, in a cell of 48 formula units, as a film at -2% strain: the element X changes", "AlN with 4 Zn on cation sites and 4 Ti on cation sites, in a cell of 48 formula units, as a film: the strain changes", "AlN with 4 Zn on cation sites and 4 X on cation sites, in a cell of 48 formula units, as a film at -2% strain: the element X changes", "AlN with n Zn on cation sites and n Ti on cation sites, in a cell of 48 formula units, as a film at -2% strain: the number n changes"], "method": "Plane-wave PAW DFT in our DFT code, with static nuclei, in a neutral periodic cell of 48 formula units, Al40Zn4Ti4N48. Structures were searched with the learned potential PET-MAD, which also proposed the steps, and relaxed on r²SCAN+rVV10's forces at the k-point (¼, ¼, ¼). Values in r²SCAN, PBEsol and LDA are each relaxed again in that functional, on its own lattice, and HSE06's are single points on the r²SCAN+rVV10 structures. Energies, gaps and charges are taken on four k-points that include Γ, after a search for lower electronic states, which also tries spin in the main method, and in the others if the gap is narrow. A gap is between the last filled and the first empty level there, a defect's included. The smooth cutoff is centred at 570 eV, or 510 eV in HSE06. The film is a bulk cell with no surfaces, whose plane is held at this strain from the same composition's stress-free wurtzite phase (positive is tensile). Its height is free. The cations are in one fixed quasi-random arrangement. Coordinations are Hoppe's effective ones, with their weighted bond lengths. The layered structure is the wurtzite's own cell, relaxed with each column's mean buckling held at zero, so it needn't be a minimum. Two cells' levels are lined up by the mean electrostatic potential at their N atoms. There is no vibrational, surface or interface energy.", "known_errors": ["The checks against measurements give mean differences, for r²SCAN+rVV10 unless another method is named. Our marks were set beforehand. A value's is in brackets, and changes between compositions or stresses have to be within 50% of their size, with 80% going the right way.", "The lattice constant a, against AlScN and GaScN films: 0.8% off on 13 values (mark 1%); the changes are 31% off; 9 of 9 go the right way. This met our marks.", "The ratio c/a, against AlScN, AlBN, GaScN and ZnMgO films: 0.9% off on 20 values (mark 1.5%); the changes are 33% off; 12 of 12 go the right way. This met our marks.", "The HSE06 gap, against AlScN, AlBN, AlYN and ZnMgO films: 12% off on 13 values (mark 10%); the changes are 39% off; 7 of 8 go the right way. This missed our marks.", "The dopant's share past which rock salt is lower than wurtzite, against where it first appears in films: 33% off on 4 values (mark 25%). This missed our marks. It's 49% against 35 to 40% in AlScN, 37% against 58% in ZnMgO, and 19% against 30% in AlCrN.", "Other dopants weren't checked, nor the effects of vacancies or strain.", "VASP's r²SCAN+rVV10 differs by 1% on 7 energies (of 339 meV per formula unit on average).", "In undoped crystals, on 33 energies (of 350 meV per formula unit on average), the differences from the RPA are 3% for r²SCAN+rVV10, 5% for r²SCAN, 9% for PBEsol, 6% for LDA and 4% for HSE06.", "A doped cell's stress-free phases are searched twice, the second time harder. So a lower form may remain.", "Another quasi-random arrangement of the dopants changed 36 energies between phases by 5% on average, and 27 meV per formula unit at most."], "energy_over_the_wurtzite_phase_meV_per_formula_unit": {"layered hexagonal (held flat)": {"r²SCAN+rVV10": 511.0, "r²SCAN": 513.2, "PBEsol": 470.5, "LDA": 483.4, "HSE06": 507.0, "methods_agree_on_the_sign": "yes"}}, "lowest_of_these": {"r²SCAN+rVV10": "wurtzite", "r²SCAN": "wurtzite", "PBEsol": "wurtzite", "LDA": "wurtzite", "HSE06": "wurtzite"}, "changes": {"from": "AlN with Zn on 8.33% of the cation sites and Ti on 8.33% of the cation sites, as a (0001) film at 0% biaxial strain", "the layered hexagonal (held flat) phase's energy over the wurtzite phase's, in meV per formula unit": {"r²SCAN+rVV10": 155.7, "r²SCAN": 151.9, "PBEsol": 152.2, "LDA": 159.7, "HSE06": 153.2, "methods_agree_on_the_sign": "yes"}, "the wurtzite phase's gap, in eV": {"r²SCAN+rVV10": 0.05, "r²SCAN": 0.05, "PBEsol": 0.04, "LDA": 0.04, "HSE06": 0.04, "methods_agree_on_the_sign": "yes"}, "the wurtzite phase's last filled and first empty levels, in eV": {"HSE06": [-0.14, -0.09]}}, "phases": {"wurtzite": {"search": "PET-MAD relaxed 17 starts, of which 17 kept this phase, and r²SCAN+rVV10 refined 1.", "r²SCAN+rVV10": {"a_A": 3.075, "c_A": 5.055, "c_over_a": 1.644, "mean_u": 0.3771, "least_and_most_buckling_of_a_column_A": [0.51, 0.68], "volume_per_cation_site_A3": 20.69, "by_element": {"Al": {"coordination": 4.0, "bond_A": 1.871, "bader_charge_e": 2.5}, "Zn": {"coordination": 4.0, "bond_A": 2.003, "bader_charge_e": 1.1}, "Ti": {"coordination": 4.0, "bond_A": 1.907, "bader_charge_e": 2.04}, "N": {"coordination": 3.9, "bond_A": 1.882, "bader_charge_e": -2.35}}, "mean_stress_in_the_plane_GPa": -9.4}, "r²SCAN": {"a_A": 3.078, "c_A": 5.062}, "PBEsol": {"a_A": 3.082, "c_A": 5.065}, "LDA": {"a_A": 3.057, "c_A": 5.024}, "gap_eV": {"r²SCAN+rVV10": 2.07, "r²SCAN": 2.07, "PBEsol": 1.8, "LDA": 1.78, "HSE06": 3.02}}, "layered hexagonal (held flat)": {"r²SCAN+rVV10": {"a_A": 3.075, "c_A": 4.584, "c_over_a": 1.491, "mean_u": 0.5, "least_and_most_buckling_of_a_column_A": [0.0, 0.0], "volume_per_cation_site_A3": 18.77, "by_element": {"Al": {"coordination": 3.3, "bond_A": 1.783, "bader_charge_e": 2.52}, "Zn": {"coordination": 3.1, "bond_A": 1.865, "bader_charge_e": 1.11}, "Ti": {"coordination": 3.6, "bond_A": 1.852, "bader_charge_e": 2.04}, "N": {"coordination": 3.3, "bond_A": 1.795, "bader_charge_e": -2.37}}, "mean_stress_in_the_plane_GPa": -45.5}, "r²SCAN": {"a_A": 3.078, "c_A": 4.609}, "PBEsol": {"a_A": 3.082, "c_A": 4.578}, "LDA": {"a_A": 3.057, "c_A": 4.524}, "gap_eV": {"r²SCAN+rVV10": 1.51, "r²SCAN": 1.52, "PBEsol": 1.22, "LDA": 1.19, "HSE06": 2.41}, "last_filled_and_first_empty_levels'_shifts_from_the_wurtzite_phase_eV": {"HSE06": [1.07, 0.46]}}}, "r²SCAN+rVV10_structure_of_the_wurtzite_phase": {"cell_A": [[9.224, 0.0, 0.0], [0.0, 10.651, 0.0], [0.0, 0.0, 10.111]], "fractional_positions": {"Al": "0.9986 0.9997 0.9981; 0.1669 0.2481 0.9981; 0.0026 0.1636 0.2509; 0.1649 0.4106 0.2511; 0.0011 0.9994 0.5014; 0.1671 0.2454 0.5025; 0.9998 0.1658 0.7499; 0.1654 0.4139 0.7502; 0.0019 0.5003 0.9950; 0.1643 0.7524 0.9956; 0.0003 0.6681 0.2544; 0.1658 0.9219 0.2509; 0.9992 0.5010 0.5060; 0.1624 0.7558 0.5033; 0.0003 0.6676 0.7497; 0.1658 0.9179 0.7512; 0.3343 0.9994 0.9961; 0.5010 0.2486 0.9988; 0.3330 0.1659 0.2492; 0.4989 0.4092 0.2489; 0.4997 0.2450 0.5019; 0.3346 0.1649 0.7508; 0.3321 0.4974 0.9993; 0.5000 0.7521 0.9918; 0.5004 0.9255 0.2532; 0.5012 0.7565 0.5039; 0.5000 0.9181 0.7502; 0.8322 0.2481 0.9941; 0.6648 0.1634 0.2524; 0.6667 0.9995 0.5007; 0.8336 0.2459 0.5031; 0.6652 0.1659 0.7495; 0.8331 0.4160 0.7510; 0.6650 0.4994 0.9921; 0.8349 0.7522 0.9939; 0.8344 0.9216 0.2535; 0.6683 0.4990 0.5057; 0.8362 0.7527 0.5043; 0.6675 0.6679 0.7488; 0.8340 0.9176 0.7496", "Zn": "0.3322 0.0015 0.5045; 0.5018 0.4130 0.7531; 0.3332 0.6704 0.7546; 0.6674 0.0004 0.0003", "Ti": "0.3308 0.6688 0.2402; 0.3330 0.4983 0.4989; 0.8352 0.4143 0.2482; 0.6686 0.6704 0.2492", "N": "0.9991 0.0009 0.1868; 0.1648 0.2490 0.1864; 0.9995 0.1665 0.4377; 0.1596 0.4147 0.4374; 0.9997 0.0019 0.6878; 0.1659 0.2488 0.6893; 0.9999 0.1670 0.9382; 0.1666 0.4155 0.9388; 0.0034 0.5018 0.1874; 0.1605 0.7527 0.1876; 0.9989 0.6642 0.4392; 0.1565 0.9133 0.4323; 0.0000 0.4992 0.6912; 0.1567 0.7552 0.6862; 0.0003 0.6651 0.9389; 0.1650 0.9173 0.9406; 0.3327 0.0001 0.1867; 0.5016 0.2469 0.1883; 0.3324 0.1783 0.4317; 0.5073 0.4152 0.4360; 0.3316 0.9992 0.7012; 0.4993 0.2399 0.6839; 0.3332 0.1678 0.9403; 0.4980 0.4171 0.9532; 0.3312 0.4948 0.1943; 0.5022 0.7558 0.1859; 0.3328 0.6724 0.4332; 0.5086 0.9135 0.4348; 0.3237 0.4960 0.6781; 0.5094 0.7536 0.6854; 0.3315 0.6647 0.9599; 0.4923 0.9122 0.9350; 0.6689 0.0001 0.1996; 0.8341 0.2477 0.1873; 0.6687 0.1674 0.4387; 0.8347 0.4155 0.4381; 0.6688 0.0000 0.6877; 0.8343 0.2509 0.6886; 0.6666 0.1767 0.9335; 0.8347 0.4176 0.9415; 0.6641 0.4995 0.1871; 0.8373 0.7520 0.1876; 0.6684 0.6655 0.4376; 0.8348 0.9160 0.4402; 0.6768 0.5047 0.6869; 0.8343 0.7500 0.6890; 0.6677 0.6665 0.9402; 0.8432 0.9122 0.9336"}}, "run_times": ["one phase's search with PET-MAD, and its r²SCAN+rVV10 relaxations in our DFT code, 2 runs (96 atoms): 166 to 174 s each on 8 vCPUs (AMD EPYC).", "one phase's r²SCAN+rVV10 relaxations in our DFT code as a clamped film, with starts and steps from PET-MAD (96 atoms): 107 s on 8 vCPUs (Intel Xeon).", "one route's r²SCAN+rVV10 relaxations and elastic bands in our DFT code, with starts and steps from PET-MAD (96 atoms): 498 s on 8 vCPUs (AMD EPYC 9755).", "r²SCAN+rVV10 single points in our DFT code, with a search for lower electronic states and Bader charges (96 atoms): 372 s on 8 vCPUs (AMD EPYC 9755).", "the phases, bands and saddle relaxed again in r²SCAN, in our DFT code, with steps from PET-MAD (96 atoms): 376 s on 8 vCPUs (AMD EPYC 9755).", "r²SCAN single points in our DFT code, with a search for lower electronic states (96 atoms): 176 s on 8 vCPUs (AMD EPYC 9755).", "the phases, bands and saddle relaxed again in PBEsol, in our DFT code, with steps from PET-MAD (96 atoms): 304 s on 8 vCPUs (AMD EPYC 9755).", "PBEsol single points in our DFT code, with a search for lower electronic states (96 atoms): 46 s on 8 vCPUs (AMD EPYC 9755).", "the phases, bands and saddle relaxed again in LDA, in our DFT code, with steps from PET-MAD (96 atoms): 374 s on 8 vCPUs (AMD EPYC 9755).", "LDA single points in our DFT code, with a search for lower electronic states (96 atoms): 52 s on 8 vCPUs (AMD EPYC 9755).", "HSE06 single points in our DFT code, with a search for lower electronic states (96 atoms): 26 s on one H100."]}